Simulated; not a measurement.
{"formula": "Zr5Ni4P4", "space_group": "I4/m", "property": "Bader charges", "method": {"name": "r²SCAN, with Bader's analysis of the density", "program": "our DFT code", "known_error": "In our tests on over 100 crystals, our DFT code's and VASP's mean charges of an element differed by 0.01 e in the median, and by about 0.3 e at most, in perchlorates, where our DFT code's match a calculation with all the electrons."}, "notes": ["Sites are numbered by element in the order of the structure's list, and are given only where an element's atoms differ by 0.05 e or more.", "A Bader charge is not an oxidation state: in a salt it's usually smaller, and in an alloy it also counts how the atoms share the space.", "Our own script averages the atoms' charges, and gives any maximum of the density on a bond between two like atoms of a non-metal or metalloid to those atoms.", "Electrons between the atoms, as in an electride, count as an atom's unless the density has a maximum there."], "values": {"mean_charges_e": {"Zr": 1.27, "Ni": -0.13, "P": -1.46}, "charges_of_unlike_sites_e": {"Zr1": 0.86, "Zr2": 1.38}, "mean_basin_volumes_Å3": {"Zr": 14.6, "Ni": 11.9, "P": 17.9}}, "structure": {"cell": {"a": 10.304, "c": 3.625}, "sites": [["Zr", "2a", 0, 0, 0], ["Zr", "8h", 0.2972, 0.3701, 0], ["Ni", "8h", 0.1068, 0.579, 0], ["P", "8h", 0.0554, 0.2626, 0]], "relaxed_in": "r²SCAN", "starting_structure": "a calculated one, made by putting other elements into a structure from the Materials Project or the Crystallography Open Database and relaxing it with the learned potential PET-OMat"}, "ground_state": {"method": "r²SCAN", "program": "our DFT code", "energy_above_hull_meV_per_atom": 79, "magnetic_order": "none"}, "run_times": {"this_property": ["Our DFT code, r²SCAN single point with Bader charges (13 atoms, 648 k-points): 11 s on 16 vCPUs (AMD EPYC)."]}}